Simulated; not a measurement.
{"formula": "CuN3", "space_group": "I4_1/amd", "property": "relaxed structure and ground state", "method": {"name": "optB88-vdW", "program": "VASP 6.6.1", "in_general": "The crystal is relaxed with density functional theory in VASP, a plane-wave PAW code, using optB88-vdW, a nonlocal van der Waals functional, with spin. DFT starts from a learned potential's guess (PET-MAD or PET-OMat) where that lies near the starting structure, and from the starting structure too where the guess goes far. A few collinear magnetic orders are tried wherever a moment survives, and the relaxation keeps the starting symmetry unless such an order lowers it. All this is at 0 K, for perfectly ordered crystals, without zero-point energy, spin–orbit coupling or a Hubbard U. VASP gives the energies, forces and stresses, and our own optimiser moves the atoms and the cell, with the stress corrected for the finite cutoff."}, "structure": {"origin_choice": 2, "cell": {"a": 8.441, "c": 5.801}, "sites": [["Cu", "8c", 0, 0, 0], ["N", "8d", 0, 0, 0.5], ["N", "16h", 0, 0.0578, 0.686]], "relaxed_in": "optB88-vdW", "starting_structure": "a measured one from the Crystallography Open Database", "before_relaxation": {"space_group": "I4_1/a", "origin_choice": 2, "cell": {"a": 8.653, "c": 5.594}, "sites": [["Cu", "8c", 0, 0, 0], ["N", "8d", 0, 0, 0.5], ["N", "16f", 0.077, 0.077, 0.375]]}}, "values": {"volume_Å3_per_atom": 12.92, "density_g_per_cm3": 3.39, "formation_energy_eV_per_atom": 0.526, "band_gap_eV": 1.26, "least_direct_gap_eV": 1.26, "magnetic_order": "none"}, "measured": ["The calculation began from the structure of COD 2310148 (Wilsdorf, Acta Crystallographica, 1948, doi:10.1107/S0365110X48000314)."], "notes_on_the_results": {"notes": ["Relaxed CuN₃: space group I4_1/amd, 16 atoms in the primitive cell, 12.92 Å³ per atom, 3.39 g/cm³", "The crystal began in space group I4_1/a with 16 atoms in the primitive cell, and ended within 0.03 Å of this higher symmetry.", "Neighbours: Cu has 6 N (2 at 1.89 and 4 at 2.69 Å, the nearest two 180° apart) [2 more N at 2.90 Å]. N1 has 2 N at 1.18 Å (180° apart). N2 has 1 N at 1.18 Å and 3 Cu (1 at 1.89 and 2 at 2.69 Å). The shortest Cu–Cu distance is 3.32 Å.", "The strongest bonds, judged by their lengths, form chains, and the shortest contact between those is Cu–N at 2.69 Å.", "DFT ends in this structure both from the starting structure and from a learned potential's guess.", "Formation energy: 0.526 eV per atom, from fcc Cu (space group Fm-3m) and N₂ molecules.", "Magnetism: no moments survive from a start with parallel spins.", "Band gap (optB88-vdW): 1.26 eV, direct, at Γ."]}, "run_times": {"this_calculation": ["The learned potential PET-MAD, first guess at the structure, which DFT may not use (16 atoms): 13 s on 4 vCPUs (Intel Xeon).", "VASP, optB88-vdW single point, 2 runs (16 atoms, 32 k-points, spin-polarised, light settings): 63 to 73 s each on 32 vCPUs (AMD EPYC).", "The learned potential PET-OMat, finite-difference Hessian to precondition DFT's relaxation, 3 runs (16 atoms): 9 to 11 s each on 4 vCPUs (AMD EPYC), summing to 30 s.", "VASP, optB88-vdW relaxation, 3 runs (16 atoms): from 4.2 min (32 k-points, 9 steps) to 7.7 min (3×3×3 k-mesh, 23 steps) on 32 vCPUs (AMD EPYC), summing to 16 min.", "VASP, optB88-vdW single point with band energies (16 atoms, 45 k-points, bands at 45 k-points): 63 s on 32 vCPUs (AMD EPYC).", "Together these used 10 vCPU-hours."]}}